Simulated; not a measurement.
{"formula": "Sr2CuRuO6", "space_group": "I4/m", "property": "electric field gradients and quadrupole couplings", "method": {"name": "r²SCAN+U (U = 3 eV on Cu)", "program": "dft", "known_error": "In our tests on 74 crystals, none a known magnet or with a U, 83 quadrupole couplings lay typically 10% from the measured ones, but small ones can be far off, and in four salts with nearly degenerate d orbitals Fe's Mössbauer splittings were mostly 1.6 to 3 times too large."}, "notes": ["The gradients are for atoms at rest. Vzz is the tensor's principal value of largest size. A coupling is the size of eQVzz/h, for the isotope's tabulated quadrupole moment Q (Stone, IAEA, INDC(NDS)-0833, 2021). A site's number counts its element's sites in the structure's order.", "The gradients are those of the magnetic state, whose order, uneven filling of the orbitals or slight distortion can give a site a gradient or an asymmetry that the structure's symmetry forbids. Where it makes a site's atoms differ, the largest is given. An NQR line leaves out the hyperfine field of that order, which would split it.", "The remaining notes are on the crystal's structure and ground state.", "r²SCAN+U can choose the wrong magnetic order, or give one to a crystal that really has none."], "caution": "Some of these results are doubtful; see the notes after them.", "structure": {"cell": {"a": 5.344, "c": 8.506}, "sites": [["Sr", "4d", 0, 0.5, 0.25], ["Cu", "2a", 0, 0, 0], ["Ru", "2b", 0, 0, 0.5], ["O", "4e", 0, 0, 0.2728], ["O", "8h", 0.1992, 0.3076, 0]], "relaxed_in": "r²SCAN+U (U = 3 eV on Cu)", "starting_structure": "a calculated one from the Open Quantum Materials Database"}, "values": {"sites": {"Sr": {"Vzz_1e21_V_per_m2": -3.57, "asymmetry": 0.0, "isotope": "87Sr", "quadrupole_coupling_size_MHz": 26.3, "highest_NQR_line_MHz": 4.39}, "Cu": {"Vzz_1e21_V_per_m2": -17.7, "asymmetry": 0.0, "Vzz_axis": "along c", "isotope": "63Cu", "quadrupole_coupling_size_MHz": 94.3, "highest_NQR_line_MHz": 47.1}, "Ru": {"Vzz_1e21_V_per_m2": -5.89, "asymmetry": 0.0, "isotope": "101Ru", "quadrupole_coupling_size_MHz": 65.6, "highest_NQR_line_MHz": 19.7}, "O1": {"Vzz_1e21_V_per_m2": 6.23, "asymmetry": 0.0, "isotope": "17O", "quadrupole_coupling_size_MHz": 3.86, "highest_NQR_line_MHz": 1.16}, "O2": {"Vzz_1e21_V_per_m2": 7.48, "asymmetry": 0.32, "isotope": "17O", "quadrupole_coupling_size_MHz": 4.63, "highest_NQR_line_MHz": 1.36}}}, "ground_state": {"method": "r²SCAN+U", "program": "dft", "energy_above_hull_meV_per_atom": 15, "magnetic_order": "ferrimagnetic"}, "notes_on_the_results": {"notes": ["By Löwdin's projections, Cu's d orbitals hold 9.24 electrons, and dxy + dx²−y² − (dxz + dyz)/2 − dz² is −0.63, with z along the axis of Vzz. These counts move charge from anions to cations, so they compare only between sites with like neighbours, and to about 0.03 electron. A positive imbalance makes Vzz more positive, but uneven p orbitals, which aren't counted, often outweigh it.", "At Sr, Ru, O1 and O2, a coarser mesh of k-points may change the gradient by up to a quarter, or by 0.04 × 10²¹ V/m² where it is small.", "The remaining notes are on the crystal's structure and ground state.", "The crystal's relaxation began in space group P-1 with 10 atoms in the primitive cell, and ended within 0.03 Å of the higher symmetry of space group I4/m.", "The electrons with a U may settle in several states, and this is the lowest that a search found in this cell.", "The crystal comes out as a metal with its U, which suits insulators: a U favours moments, and an order of charges or orbitals that would open a gap can be missed.", "The ground state leaves out spin–orbit coupling, which is strong on Ru, and can change or remove the moments, and with them the order and any gap."]}, "run_times": {"this_property": ["r²SCAN+U single point with electric field gradients, 2 runs (10 atoms, spin-polarised): 90 s (1,584 k-points) and 2.9 min (15×15×15 k-mesh) on 16 vCPUs (AMD EPYC).", "r²SCAN+U single point (10 atoms, 9×9×9 k-mesh, spin-polarised): 66 s on 16 vCPUs (AMD EPYC).", "Together these used 88 vCPU-minutes."]}}